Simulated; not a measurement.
{"material": "C2/m Sr₂Ru₃O₁₀(100) on P-3m1 Sc₂C(0001)", "family": "joints between two conductors", "design": {"substrate": "Sc2C", "film": "Sr2Ru3O10", "fit": 1}, "method": "Our DFT code. r²SCAN+rVV10 with PAW at 480 eV and a dipole correction, on two stoichiometric slabs that meet at one interface, in vacuum. Each slab is about 12 Å thick. The learned potential PET-MAD, with D3, thins the strained film, relaxes each slab's far face, and searches the placings of a few stored endings. It moves a magnetic metal, and some other magnets, only as a whole, and those thin as a usual metal does. For up to three pairs of endings, DFT then relaxes up to 6 Å on each side of the interface, with the rest of the film rigid, and the same atoms of each slab alone. The values are those of the pair with the highest work of separation less the cost of its two cuts, which is the potential's less what the bare slabs gain in DFT. The crystals were relaxed once beforehand in VASP's r²SCAN+rVV10, and PET-MAD ranked their faces.", "check_against_measurements": {"summary": "The works were compared with published values for 30 pairs. The 6 pairs of solid elements, whose values rest on estimated surface energies, were 0.27 J/m² off (root mean square), but the 24 of a metal on a carbide, nitride or boride, mostly measured as liquid drops and then raised by 28% (the median by which the solid metals' calculated surface energies exceed their liquids' measured surface tensions), were 1.3 J/m² too high on average, and their differences hardly beat predicting none (1.15 against 1.26 J/m²). The work functions of 41 faces, nearly all of elements, were 0.31 eV off, and 0.11 eV too low on average. Works between other compounds, and the distance, are unchecked. About a fifth of the library was added after this comparison: most of its magnets, ordered alloys and semimetals, every crystal of over 24 atoms, and those with Pr, Nd or a noble gas.", "properties": {"work of separation": {"bar": "missed, with an error in a change of 1.18 J/m², against a bar of 0.45 and 1.44 for predicting no change", "least_change_taken_as_resolved": "1.45 J/m²"}, "contact potential": {"bar": "missed, with an error in a change of 0.41 eV, against a bar of 0.30 and 0.82 for predicting no change", "least_change_taken_as_resolved": "0.45 eV"}}}, "no_result": "In the learned potential PET-MAD the two crystals' atoms mix at once, so the search found no abrupt interface."}